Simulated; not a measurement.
{"formula": "Bi4Te3Se3", "space_group": "Cm", "property": "Seebeck coefficient against doping and temperature", "of": {"carriers": "electrons"}, "method": {"name": "Boltzmann equation at a constant relaxation time, on HSE06's bands with spin–orbit coupling, as our own script fitted them to its levels and r²SCAN's", "program": "The DFT code and BoltzTraP2 26.3.1", "known_error": "In our tests on 16 doped crystals with gaps under 1 eV in r²SCAN, it missed 66 measured coefficients by 20 μV/K in the median, and nine in ten by under 70. Our checks add no k-points between the lines that a note describes, so a value can occasionally be off by several times what they show, above all where many bands cross near an edge, as in a supercell."}, "notes": ["The undoped values hang on the gap, and the coefficient above all on the assumption that electrons and holes have the same relaxation time.", "Each mass is that of one parabolic band with as many electrons and the same conductivity or Seebeck coefficient. Those are of the electrons alone, and count the undoped crystal's own among them.", "While one sign of carrier conducts, the coefficient depends on how the relaxation time changes with energy, and not on its length. The second set of values has scattering in proportion to the density of states, which in doped crystals missed measurements by more, nearly always falling short, and sometimes had the wrong sign.", "The highest power factor is sought among the dopings of 10¹⁷ to 10²¹ per cm³ that give the coefficient the carriers' own sign, and leave the Fermi level within 0.5 eV of the gap.", "Doping only moves the Fermi level in the static crystal's bands, which is crude at 10²¹ per cm³. Phonon drag and polarons are left out, and whether the crystal can be so doped or so heated isn't calculated.", "The remaining notes are on the crystal's structure and ground state.", "The ground state's two gaps alone don't show whether spin–orbit coupling has inverted the bands.", "Without spin–orbit coupling, the gap in r²SCAN+rVV10 of a compound of Pb, Bi or Po can be far wider than the real one, as it is in PbTe and Bi₂Te₃.", "With spin–orbit coupling a gap in r²SCAN+rVV10 is usually too narrow, unless the bands are inverted, so it needn't be nearer the real one than the gap without."], "caution": "Some of these results are doubtful; see the notes after them.", "structure": {"cell": {"a": 20.549, "b": 4.264, "c": 7.378, "beta": 96.98}, "sites": [["Bi", "2a", 0, 0, 0], ["Bi", "2a", 0.1828, 0, 0.3901], ["Bi", "2a", 0.4979, 0, 0.4997], ["Bi", "2a", 0.6821, 0, 0.8997], ["Te", "2a", 0.4124, 0, 0.8071], ["Te", "2a", 0.7687, 0, 0.5904], ["Te", "2a", 0.9117, 0, 0.3011], ["Se", "2a", 0.092, 0, 0.6976], ["Se", "2a", 0.2568, 0, 0.0873], ["Se", "2a", 0.5904, 0, 0.1982]], "relaxed_in": "r²SCAN+rVV10", "starting_structure": "a calculated one from the Alexandria database"}, "values": {"net_doping_per_cm3": [1e+18, 1e+19, 1e+20, 1e+21], "seebeck_coefficient_microvolt_per_K": {"300 K": [-332, -159, -50, null], "600 K": [-57, -187, -91, null], "900 K": [-31, -85, -121, null]}, "seebeck_coefficient_with_scattering_by_density_of_states_microvolt_per_K": {"300 K": [-309, -116, -31, null], "600 K": [-200, -167, -53, null], "900 K": [-152, -148, -75, null]}, "seebeck_coefficient_by_axis_microvolt_per_K": {"best conducting": {"300 K": [-331, -158, -51, null], "600 K": [-71, -191, -90, null], "900 K": [-48, -98, -119, null]}, "second": {"300 K": [-338, -162, -51, null], "600 K": [-93, -199, -91, null], "900 K": [-67, -113, -120, null]}, "third": {"300 K": [-292, -142, -30, null], "600 K": [240, -34, -95, null], "900 K": [250, 188, -147, null]}}, "conductivity_over_relaxation_time_1e18_per_ohm_m_s": {"300 K": [0.14, 1.4, 10, null], "600 K": [0.8, 1.5, 10, null], "900 K": [2.7, 2.9, 9.6, null]}, "conductivity_over_relaxation_time_by_axis_1e18_per_ohm_m_s": {"best conducting": {"300 K": [0.21, 2.0, 15, null], "600 K": [1.2, 2.1, 15, null], "900 K": [3.8, 4.2, 14, null]}, "second": {"300 K": [0.19, 1.9, 15, null], "600 K": [1.1, 2.1, 15, null], "900 K": [3.5, 4.0, 14, null]}, "third": {"300 K": [0.021, 0.19, 0.7, null], "600 K": [0.19, 0.2, 0.81, null], "900 K": [0.68, 0.6, 0.96, null]}}, "undoped_seebeck_coefficient_microvolt_per_K": {"300 K": -30, "600 K": -20, "900 K": -24}, "undoped_seebeck_coefficient_with_scattering_by_density_of_states_microvolt_per_K": {"300 K": -305, "600 K": -197, "900 K": -152}, "undoped_seebeck_coefficient_by_axis_microvolt_per_K": {"best conducting": {"300 K": -42, "600 K": -37, "900 K": -41}, "second": {"300 K": -71, "600 K": -60, "900 K": -60}, "third": {"300 K": 266, "600 K": 272, "900 K": 256}}, "undoped_conductivity_over_relaxation_time_1e18_per_ohm_m_s": {"300 K": 0.035, "600 K": 0.78, "900 K": 2.6}, "undoped_conductivity_over_relaxation_time_by_axis_1e18_per_ohm_m_s": {"best conducting": {"300 K": 0.051, "600 K": 1.1, "900 K": 3.7}, "second": {"300 K": 0.045, "600 K": 1.0, "900 K": 3.5}, "third": {"300 K": 0.0085, "600 K": 0.2, "900 K": 0.69}}, "undoped_carriers_of_each_sign_per_cm3": {"300 K": 1.5e+17, "600 K": 3.8e+18, "900 K": 1.6e+19}, "fermi_level_above_the_conduction_band_bottom_eV": {"300 K": [-0.04, 0.04, 0.2, null], "600 K": [-0.06, 0.0, 0.19, null], "900 K": [-0.03, -0.01, 0.17, null]}, "conductivity_mass_in_electron_masses": {"300 K": [0.21, 0.2, 0.27, null], "600 K": [0.22, 0.23, 0.28, null], "900 K": [0.26, 0.26, 0.3, null]}, "seebeck_mass_in_electron_masses": {"300 K": [0.33, 0.31, 0.37, null], "600 K": [0.32, 0.32, 0.35, null], "900 K": [0.34, 0.34, 0.35, null]}, "highest_power_factor_over_relaxation_time_1e10_W_per_m_K2_s": {"300 K": 3.5, "600 K": 9.2, "900 K": null}, "doping_at_that_power_factor_per_cm3": {"300 K": 1e+19, "600 K": 5e+19, "900 K": null}, "seebeck_coefficient_at_that_power_factor_microvolt_per_K": {"300 K": -145, "600 K": -128, "900 K": null}, "with_a_coefficient_of_at_least_100_microvolt_per_K": {"highest_power_factor_over_relaxation_time_1e10_W_per_m_K2_s": {"900 K": 14}, "doping_at_that_power_factor_per_cm3": {"900 K": 1e+20}, "seebeck_coefficient_at_that_power_factor_microvolt_per_K": {"900 K": -119}}, "gap_of_these_bands_eV": 0.21}, "ground_state": {"method": "r²SCAN+rVV10", "program": "dft", "energy_above_hull_meV_per_atom": 1, "magnetic_order": "none"}, "notes_on_the_results": {"notes": ["The bands are r²SCAN's, corrected by a fit to HSE06's own levels at 36 k-points. Near the edges the fit misses a point that is left out of it by about 3 meV, on average.", "The bands have a gap of 0.21 eV, against a gap of 0.18 eV in r²SCAN with spin–orbit coupling. HSE06 was made self-consistent on a thin k-mesh, which can widen a narrow gap by about 0.05 eV.", "Within 0.3 eV of their bottom, the conduction bands have minima at a point near k = (0.24, 0, −0.02) (one valley, in one spin–orbit branch) and at Γ (one valley, in one spin–orbit branch, 0.02 eV higher). Here k is in the reciprocal axes of the conventional cell. Valleys with a barrier of under 15 meV between them count as one. Where the coupling parts the spins, a valley that is named for a point may lie beside it. Where two bands cross, the interpolation can make the crossing look like a valley.", "The sums count the calculated bands' states within 1.2 eV of the band edges, with BoltzTraP2's limit on the Fermi function's argument (fd._FD_XMAX) set to 60. For the second set, our script finds the mean squared velocity at each energy in bins of 0.005 meV, on up to eight randomly shifted k-meshes.", "BoltzTraP2 interpolated the bands from 1,271 k-points that symmetry leaves distinct, and misses further points near the edges by about 1 meV. The crystal's lattice planes lie up to 10.2 Å apart, so each k-point near a band edge was put on a line of 12 across the zone, at right angles to those planes. As a check, the sums were repeated with lines of half as many, and with a Fourier series that is smoother from one line to the next, and on a coarser mesh of the interpolated bands, each time with other random shifts. That changes the given tables of Seebeck coefficients and conductivities by 2% or less, with a coefficient's size taken as at least 86 μV/K and at most 500. Any that it changes by over 5%, or doesn't give, is null, as is an axis's coefficient wherever its conductivity is. So is any mass or power factor that rests on one, or itself changes by over 10%, or whose best doping isn't settled.", "The undoped crystal's own electrons and holes change the coefficient by 10 μV/K or more up to 10¹⁸ per cm³ at 300 K, up to 10¹⁹ at 600 K and up to 10¹⁹ at 900 K, and the second set's often at heavier doping and lower temperature too. Those values hang on the gap, and on giving electrons and holes the same relaxation time.", "A null Seebeck coefficient at one doping is where the Fermi level would lie over 0.5 eV beyond the gap, which wasn't calculated.", "The values without an axis are for grains of all orientations side by side. In so low a symmetry the axes are the conductivity's principal ones, which are found anew at each doping and temperature. It can conduct under 5% as well along the third as it does at best, so the coefficient there is of little use, and a few carriers of the other sign can set it."]}, "run_times": {"this_property": ["r²SCAN single point, 2 runs (10 atoms): 12 s (36 k-points) and 26 s (135 k-points) on 4 vCPUs (AMD EPYC).", "r²SCAN single point with band energies (10 atoms, 100 k-points, bands at 127 k-points): 24 s on 16 vCPUs (AMD EPYC).", "r²SCAN single point with band energies (10 atoms, 100 k-points, bands at 5 k-points): 21 s on 4 vCPUs (AMD EPYC).", "r²SCAN+SOC single point with band energies, 10 runs (10 atoms, 60 k-points): from 23 s (bands at 6 k-points) to 63 s (bands at 70 k-points) on 16 vCPUs (AMD EPYC), summing to 7.9 min.", "Gaussian-process model of a hybrid's correction to the bands, 3 runs: 3 to 5 s each on 4 vCPUs (AMD EPYC), summing to 11 s.", "HSE06+SOC single point with band energies, 3 runs (10 atoms, 15 k-points, light settings): from 92 s (bands at 9 k-points) to 2.5 min (bands at 12 k-points) on 32 vCPUs (AMD EPYC), summing to 5.6 min.", "r²SCAN+SOC single point with band energies, 9 runs (10 atoms, 60 k-points): from 64 s to 5.8 min (both of those: bands at 88 k-points) on 16 vCPUs (Intel Xeon), summing to 19 min.", "BoltzTraP2, band interpolation and Boltzmann transport, 4 runs (10 atoms, 16 bands): from 37 s to 1.7 min (both of those: 1,271 irreducible k-points) on 4 vCPUs (AMD EPYC), summing to 5.0 min.", "BoltzTraP2, band interpolation and search for valleys (10 atoms, 16 bands, 482 irreducible k-points): 18 s on 4 vCPUs (AMD EPYC).", "Together these used 11 vCPU-hours."]}}